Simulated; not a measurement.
{"formula": "La2Cu2SnSi", "space_group": "P-6m2", "property": "relaxed structure and formation energy", "method": {"name": "r²SCAN", "program": "dft", "known_error": "On alloys and other crystals with few anions or none in our tests, it missed measured formation enthalpies by 0.05 eV per atom and volumes by 1.5% on average. Its competing phases and elements may have used any of our builds. Put on one zero, their energies agreed within 0.13 meV per atom in nine of ten, but about one magnetic run in fifty ended in another state."}, "notes": ["A learned potential took the relaxation's first steps, and DFT finished it. No distortion of lower symmetry was looked for, except any that an order of spins or orbitals brings, so the crystal may be unstable against one.", "The values with spin–orbit coupling rest on a further run, with no atom moved. All the others leave it out.", "The hull is built from a list of measured and predicted phases of these elements, in the same method. Most of those were relaxed by a learned potential and then loosely by DFT, which in a few left the potential's cell as it was.", "In our tests the cohesive energies of 22 transition metals missed by 0.4 eV per atom on average, and a compound carries its elements' errors in proportion.", "The states at the Fermi level are averaged over about 0.1 eV.", "A label such as Cu1 counts that element's sites, in the structure's order.", "The formation energy is relative to double hcp La, fcc Cu, grey Sn and diamond Si.", "Our list of phases has no other structure of this formula, so none was compared.", "r²SCAN puts grey tin, the reference for Sn, about 0.1 eV per atom too far below white tin, the metal (against the real difference in Mehl et al., arXiv:2010.07168). So a metal's formation energy can be about 0.1 eV too high for each Sn atom, as our fit to measured intermetallics also finds, with a wide scatter. That changes its energy above the hull only where elemental Sn is a competing phase."], "values": {"formation_energy_eV_per_atom": -0.638, "energy_above_hull_meV_per_atom": 30, "cohesive_energy_eV_per_atom": 4.57, "band_gap_eV": 0.0, "states_at_fermi_level_per_eV_per_atom": 0.38, "unenhanced_sommerfeld_coefficient_mJ_per_K2_per_mol_of_atoms": 0.9, "density_g_per_cm3": 6.51, "volume_Å3_per_atom": 23.44, "magnetic_order": "none", "formation_energy_with_spin_orbit_eV_per_atom": -0.64, "band_gap_with_spin_orbit_eV": 0.0, "states_at_fermi_level_with_spin_orbit_per_eV_per_atom": 0.38, "dimensions_of_bonding": 3, "is_polar": false, "nearest_neighbours_Å": {"Cu–Si": 2.54, "Cu–Sn": 2.54, "La–Cu": 3.23}, "neighbours": {"La": "6 Cu (3 at 3.23 and 3 at 3.36 Å), 3 Si at 3.23 Å, 3 Sn at 3.36 Å and 1 La at 4.00 Å", "Cu1": "3 Si at 2.54 Å and 6 La at 3.23 Å", "Cu2": "3 Sn at 2.54 Å and 6 La at 3.36 Å", "Sn": "3 Cu at 2.54 Å and 6 La at 3.36 Å", "Si": "3 Cu at 2.54 Å and 6 La at 3.23 Å"}, "lowest_mixture_of_other_formulas": [{"formula": "LaCuSi", "space_group": "P6_3/mmc", "share_of_atoms": 0.5, "formation_energy_eV_per_atom": -0.669, "structure_is_from": "the Materials Project"}, {"formula": "LaCuSn", "space_group": "P6_3/mmc", "share_of_atoms": 0.5, "formation_energy_eV_per_atom": -0.668, "structure_is_from": "the Materials Project"}], "energy_above_that_mixture_meV_per_atom": 30}, "structure": {"cell": {"a": 4.394, "c": 8.41}, "sites": [["La", "2g", 0, 0, 0.2377], ["Cu", "1c", "1/3", "2/3", 0], ["Cu", "1f", "2/3", "1/3", 0.5], ["Sn", "1d", "1/3", "2/3", 0.5], ["Si", "1e", "2/3", "1/3", 0]], "relaxed_in": "r²SCAN", "before_relaxation": {"source": "a calculated one from the Open Quantum Materials Database", "space_group": "P-6m2", "cell": {"a": 4.425, "c": 8.166}, "sites": [["La", "2g", 0, 0, 0.238], ["Cu", "1c", "1/3", "2/3", 0], ["Cu", "1f", "2/3", "1/3", 0.5], ["Sn", "1d", "1/3", "2/3", 0.5], ["Si", "1e", "2/3", "1/3", 0]]}}, "notes_on_the_results": {"notes": ["No lower state came from starting with parallel spins."]}, "run_times": {"relaxation_and_ground_state": ["The learned potential PET-MAD, first guess at the structure, which DFT may not use (6 atoms): 11 s on 4 vCPUs (AMD EPYC).", "r²SCAN single point, 5 runs (6 atoms): from 10 s (81 k-points, spin-polarised) to 19 s (726 k-points) on 4 vCPUs (AMD EPYC), summing to 67 s.", "r²SCAN relaxation (6 atoms, 405 k-points, 5 steps): 17 s on 4 vCPUs (AMD EPYC).", "r²SCAN single point with band energies (6 atoms, 405 k-points, bands at 147 k-points): 25 s on 4 vCPUs (AMD EPYC).", "r²SCAN single point with density of states (6 atoms, 196 k-points, 1,568-point k-mesh for the density of states): 17 s on 4 vCPUs (AMD EPYC).", "r²SCAN+SOC single point with density of states (6 atoms, 196 k-points, 1,568-point k-mesh for the density of states): 21 s on 16 vCPUs (AMD EPYC).", "Together these used 15 vCPU-minutes."]}}